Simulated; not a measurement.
{"formula": "PbO", "space_group": "Pbcm", "property": "point defect", "of": {"defect": "interstitial Li"}, "method": {"name": "HSE06 supercell at one k-point, with the atoms held where r²SCAN+rVV10 left them after a search in PBEsol, and corrected for its size", "program": "VASP 6.6.1, with our DFT code for the band gap and the permittivities, and pydefect 0.10.1 for the correction", "known_error": "This sort of defect wasn't checked systematically, but donors' levels deeper than 0.1 eV were 0.3 eV from measured ones on average, and anion vacancies' 0.5 eV."}, "notes": ["Charges from +1 to −1 were calculated, in a supercell of 64 atoms whose images lie 11.1 Å apart. There, at one mean-value k-point, away from Γ, VASP relaxed seven defect structures with PBEsol, and then, with r²SCAN+rVV10, the best at each charge that the defect held. A relaxation stops, often at its first step in the second functional, once it is predicted to gain under 4 meV more in the first or 8 meV in the second, and that gain is counted. One that runs out of steps may have up to 50 meV left. The size correction (after Kumagai and Oba) uses a static permittivity of 9 to over 200 by axis.", "Only the nearest neighbours are listed, so longer bonds may be left out.", "In such a compound of Pb, HSE06's gap may be too wide as well as too narrow, and the levels' depths err with it.", "The remaining notes are on the crystal's structure and ground state.", "The crystal's relaxation began in space group Pca2_1 with 8 atoms in the primitive cell, and ended within 0.03 Å of the higher symmetry of space group Pbcm.", "The gap in r²SCAN+rVV10 is typically 20 to 30% too narrow, by our tests.", "With spin–orbit coupling a gap in r²SCAN+rVV10 is usually too narrow, so it needn't be nearer the real one than the gap without."], "caution": "Some of these results are doubtful; see the notes after them.", "structure": {"cell": {"a": 5.93, "b": 5.508, "c": 4.706}, "sites": [["Pb", "4d", 0.2298, 0.0109, 0.25], ["O", "4d", 0.1329, 0.407, 0.25]], "relaxed_in": "r²SCAN+rVV10", "starting_structure": "a calculated one from the Materials Project"}, "values": {"host_band_gap_eV": 2.96, "stable_charges": null, "transition_levels": null}, "ground_state": {"method": "r²SCAN+rVV10", "program": "our DFT code", "energy_above_hull_meV_per_atom": 0, "magnetic_order": "none"}, "notes_on_the_results": {"notes": ["VASP then ran HSE06 on four of the defect's structures and on the perfect cell, with the atoms held. Those are the states that were stable in r²SCAN or might become so, and the hybrid hasn't tested any other charge. The valence-band top is the perfect cell's highest level, moved by r²SCAN's step from its k-point to the true top, and the gap of 3.0 eV is HSE06's by our DFT code. These values leave out spin–orbit coupling, which narrows the ground state's gap by 0.12 eV.", "The study in r²SCAN has these doubts. At a charge of 0 the electron is loosely trapped. In our tests such ones came out up to 1.1 eV deeper than in HSE06, so that charge's energy and levels aren't settled. A charge more negative than 0 would be unusual for this defect, and isn't counted. Whether a charge more negative than 0 is stable isn't known, since that turns on an energy that this method can't give. The hybrid ran only on its structures, so a level beside a charge of −1 isn't settled here either.", "As the Fermi level rises through the gap, the defect's charge seems to go from +1 to −1. (+1/−1) isn't settled, and came out 2.88 eV above the valence-band top and 0.08 eV below the conduction-band bottom. It takes more than one electron at once, but there the charge 0 lies 0.07 eV higher by a hydrogen-like estimate, so near that a negative U isn't shown.", "Counting from the valence-band top, the study from r²SCAN+rVV10's energies, in the same gap, has (+1/0) at 2.78 eV; (0/−1) at 2.89 eV. That study's energy at a charge of 0 isn't plain r²SCAN's, whose self-interaction tends to spread a carrier. The trapped electron's energy is taken from its orbital, as calculated in the same structure without that carrier. Not all of that study's levels are settled.", "At a charge of +1, it has 4 O at 1.87 to 2.14 Å. At a charge of −1, it has 2 O at 1.86 to 2.00 Å, and one Pb atom has moved 1.2 Å away from it.", "At a charge of −1 the defect has more electrons than its kind usually holds. The extra electrons may be trapped on the host's atoms beside it, and no run shows whether they would be lower if trapped far away."]}, "run_times": {"this_property": ["Our DFT code, r²SCAN single point, 2 runs (8 atoms): 5 s (72 k-points) and 8 s (240 k-points) on 4 vCPUs (AMD EPYC 9R45).", "Our DFT code, r²SCAN single point with band energies, 4 runs (8 atoms): from 6 s (72 k-points, bands at 15 k-points) to 11 s (72 k-points, bands at 91 k-points) on 4 vCPUs, summing to 37 s.", "Our DFT code, r²SCAN single point with band energies (8 atoms, 72 k-points, bands at 49 k-points): 4 s on 16 vCPUs (AMD EPYC).", "Our DFT code, HSE06 single point with band energies (8 atoms, 64 k-points, bands at 5 k-points): 53 s on 16 vCPUs (AMD EPYC).", "Our DFT code, r²SCAN DFPT Γ-point phonons, permittivity and Born charges with their ground state (8 atoms, 96 k-points, further k-points of its own for the field's response): 1.8 min on 4 vCPUs (Intel Xeon Platinum 8375C).", "Our DFT code, r²SCAN DFPT Γ-point phonons with their ground state (8 atoms, 384 k-points): 72 s on 4 vCPUs (AMD EPYC 9R45).", "pydefect, finite-size charge corrections, 12 runs: 2 to 4 s each on 4 vCPUs, summing to 37 s.", "Its runs, timed or not, include those on the perfect crystal, and the semilocal search for the defect's structures."]}}